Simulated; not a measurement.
{"formula": "C18H26Mo4N6O14", "space_group": "P-1", "property": "spin–orbit splittings at the band edges", "method": {"name": "r²SCAN with spin–orbit coupling", "program": "dft", "known_error": "In our tests on 11 semiconductors with no atom heavier than tellurium, r²SCAN's split-off energies were typically 5% under the measured ones (in Carrier and Wei, arXiv:cond-mat/0403409), while its gaps are usually too narrow, and its spin splittings have had only one test against measurement (Sakano et al., arXiv:1205.3005)."}, "notes": ["The bands, and so the gap, were made self-consistent with spin–orbit coupling, with no atom moved.", "The crystal has an inversion, which with time reversal keeps every level twofold, so no band's spins are split.", "Coordinates of k are in the reciprocal axes of the conventional cell.", "The remaining notes are on the crystal's structure and ground state.", "The gap in r²SCAN+rVV10 is typically 20 to 30% too narrow, by our tests."], "structure": {"cell": {"a": 7.285, "b": 7.391, "c": 11.602, "alpha": 85.22, "beta": 87.48, "gamma": 90.04}, "sites": [["N", "2i", 0.1645, 0.1865, 0.2947], ["N", "2i", 0.1854, 0.2835, 0.113], ["N", "2i", 0.283, 0.3996, 0.172], ["H", "2i", 0.0114, 0.1396, 0.6858], ["H", "2i", 0.0309, 0.0459, 0.1646], ["H", "2i", 0.0775, 0.6068, 0.5947], ["H", "2i", 0.1314, 0.6249, 0.4444], ["H", "2i", 0.1895, 0.2724, 0.5179], ["H", "2i", 0.2021, 0.8542, 0.7188], ["H", "2i", 0.3299, 0.0363, 0.6501], ["H", "2i", 0.3371, 0.4009, 0.3499], ["H", "2i", 0.3278, 0.881, 0.3522], ["H", "2i", 0.3182, 0.4347, 0.6804], ["H", "2i", 0.3841, 0.7468, 0.5515], ["H", "2i", 0.407, 0.0501, 0.4371], ["H", "2i", 0.51, 0.6791, 0.2979], ["Mo", "2i", 0.1293, 0.3588, 0.9194], ["Mo", "2i", 0.374, 0.6749, 0.0486], ["C", "2i", 0.0439, 0.0542, 0.6148], ["C", "2i", 0.0728, 0.1845, 0.5039], ["C", "2i", 0.1002, 0.7034, 0.5188], ["C", "2i", 0.1162, 0.1558, 0.187], ["C", "2i", 0.122, 0.0684, 0.4027], ["C", "2i", 0.2174, 0.9425, 0.6385], ["C", "2i", 0.2615, 0.8292, 0.5364], ["C", "2i", 0.2702, 0.3391, 0.2816], ["C", "2i", 0.2939, 0.9563, 0.4271], ["O", "2i", 0.1033, 0.4677, 0.7848], ["O", "2i", 0.1182, 0.6239, 0.0134], ["O", "2i", 0.1449, 0.1361, 0.8965], ["O", "2i", 0.3532, 0.7862, 0.1714], ["O", "2i", 0.384, 0.4372, 0.9354], ["O", "2i", 0.4227, 0.8363, 0.9403], ["O", "2i", 0.4299, 0.3944, 0.6419]], "relaxed_in": "r²SCAN+rVV10", "starting_structure": "a measured one from the Crystallography Open Database"}, "values": {"r²SCAN_gap_without_the_coupling_eV": 2.85, "r²SCAN_gap_with_the_coupling_eV": 2.85, "valence_top_at": "Γ", "conduction_bottom_at": "near k = (0, 0.24, −0.45)", "valence_spin_splitting_meV": 0, "valence_spin_splitting_coefficient_α_eV_Å": 0, "conduction_spin_splitting_meV": 0, "conduction_spin_splitting_coefficient_α_eV_Å": 0}, "ground_state": {"method": "r²SCAN+rVV10", "program": "dft", "energy_above_hull_meV_per_atom": 167, "magnetic_order": "none"}, "notes_on_the_results": {"notes": ["Without the coupling, neither edge is a threefold level that lies clear of the other bands, so no split-off energy is given."]}, "run_times": {"this_property": ["r²SCAN single point, 2 runs (68 atoms): 10 s (18 k-points) and 22 s (64 k-points) on 16 vCPUs (AMD EPYC).", "r²SCAN single point with band energies, 2 runs (68 atoms, 18 k-points): 17 s (bands at 30 k-points) and 44 s (bands at 94 k-points) on 16 vCPUs (AMD EPYC).", "r²SCAN+SOC single point with band energies (68 atoms, 18 k-points, with a search for the band edges over many further k-points): 41 s on 16 vCPUs (AMD EPYC).", "Together these used 36 vCPU-minutes."]}}